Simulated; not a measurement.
{"material": "K on GaSb(110)", "family": "semiconductors under one contact", "design": {"semiconductor": "GaSb", "face": "(110)", "contact": "K"}, "name": "K on GaSb(110)", "semiconductor": "GaSb", "semiconductor_face": "(110)", "contact": "K", "contact_structure": "bcc", "contact_space_group": "Im-3m", "spin": "none, so any magnetic order is left out", "terminating_element": null, "segregated_element": null, "method": "Periodic cells of alternating semiconductor and contact, each with two interfaces and its own orientation of the contact, which takes the strain. The learned potential PET-MAD chose each cell's endings and arrangement. Our DFT code then relaxed all but the semiconductor's middle in r²SCAN (PAW, 480 eV). A barrier joins r²SCAN's Fermi level to the bulk's HSE06 band edges through the electrostatic potential in that middle, with spin–orbit coupling in the valence edge. It and the interface energy are means of the cell's two interfaces. The interface energy is against the bulk semiconductor and the strained contact, whose strain energy is the learned potential's, at the chemical potentials given, which are in the middle of any range that is left free, and against the pure element for any added atoms. That with no reservoir has each cell at the potentials that favour it least, of those that the two crystals allow. A relaxation has settled once its forces are under 0.12 eV/Å and the next step promises under 0.03 eV, or once they are under 0.35 eV/Å and two steps have gained under 0.03 eV.", "check_against_measurements": {"summary": "The calculated electron barriers were compared with 84 published values, for cleanly laid metals and a few silicides on 16 semiconductors, and their difference between two semiconductors under one contact was 0.42 eV off (root mean square), or 0.38 eV without two partly finished cases. Diamond, SiC, GaN and ZnO were then set aside, as their barriers had been 0.6 to 1.2 eV off in separate checks of changing the contact, and on the other eleven it was 0.30 eV off, against 0.58 eV for predicting none, with barriers that were 0.16 eV too low on average, and nearly 0.4 eV on ZnS, ZnTe and CdTe. The difference between two contacts on one III–V crystal was worse than predicting none, and so was that between two nitrides or other such compounds on Si or Ge. On Ge, counting a later comparison, six of the seven contacts that were calculated under 0.35 eV measure 0.49 to 0.60. The ordered alloys, InAs, GaSb, AlSb, AlP, BP, BAs, BeTe, CdSe, the polar faces of CdS, compound contacts on any of these but Si and Ge, hole barriers, interface energies and the effect of changing the face are unchecked.", "properties": {"electron barrier": {"bar": "missed, with an error in a change of 0.42 eV, against a bar of 0.40 and 1.50 for predicting no change, once two partly finished cases are counted", "least_change_taken_as_resolved": "0.45 eV"}}, "failed": {"a barrier's change between two contacts on one III–V crystal": "an error in a change of 0.22 eV, against a bar of 0.40 and 0.17 for predicting no change", "a barrier's change between two nitrides or other such compounds on Si or Ge": "an error in a change of 0.36 eV, against a bar of 0.40 and 0.26 for predicting no change"}}, "notes": ["every interface is clean and at 0 K; the search lets the outer 3 to 4 Å of each crystal mix, which for a reactive metal can take up most or all of the contact, as that may be only 11 Å thick", "the search is short and can miss the lowest arrangement, and the barriers have no image lowering or band bending", "the k-mesh is shifted to leave out the zone's centre, so states at a band's very edge aren't sampled; a negative barrier means that the Fermi level lies in the band, and its size is rough", "VASP supplied the band edges' small steps from the k-mesh to the true extrema, and the spin–orbit shift"], "caution": "Some of these results are doubtful; see the notes after them.", "electron_barrier_eV": 0.05, "hole_barrier_eV": 0.49, "hse06_band_gap_eV": 0.54, "interface_energy_J_per_m2": -0.63, "interface_energy_with_no_reservoir_J_per_m2": -0.53, "values_are": "means over the cells", "cells_without_a_result": 0, "barrier_standard_error_eV": 0.14, "barrier_standard_error_is": "from the 0.14 eV by which such a contact's cells usually scatter", "chemical_potentials_against_the_elements_eV": {"Ga": -0.23, "Sb": -0.23, "K": 0.0}, "cells": [{"contact_face": "(110)", "contact_strains_percent": [-0.6, -0.6], "area_angstrom2": 79.8, "formula": "Ga34K18Sb38", "electron_barrier_eV": 0.05, "hole_barrier_eV": 0.49, "interface_energy_J_per_m2": -0.63, "rough_electron_barriers_at_the_semiconductors_upper_and_lower_faces_from_the_field_in_its_middle_eV": [0.1, -0.01], "k_mesh": [4, 4, 1], "largest_force_eV_per_angstrom": 0.099, "relaxation_settled": true, "thickest_mixed_layer_angstrom": 3.5, "contact_atoms": 18, "contact_atoms_over_3.6_angstrom_from_the_semiconductors": 5, "structure_from_the_learned_potential": {"lattice_angstrom": [[4.336, 6.132, 0.0], [-8.672, 6.132, 0.0], [1.605, 0.923, 37.746]], "species": ["Sb", "K", "Sb", "K", "K", "K", "K", "Ga", "Sb", "Sb", "Sb", "Ga", "Ga", "Sb", "Ga", "Ga", "Sb", "Ga", "Sb", "Ga", "Sb", "Sb", "Ga", "Sb", "Ga", "Sb", "Sb", "Sb", "Ga", "Ga", "Ga", "Sb", "Sb", "Sb", "Ga", "Ga", "Ga", "Sb", "Sb", "Sb", "Ga", "Ga", "Ga", "Sb", "Sb", "Sb", "Ga", "Ga", "Ga", "Sb", "Sb", "Sb", "Ga", "Ga", "Ga", "Sb", "Sb", "Sb", "Ga", "Ga", "Ga", "Sb", "Sb", "Ga", "Ga", "Ga", "Sb", "Ga", "Ga", "Sb", "Sb", "Sb", "Ga", "K", "K", "Ga", "Sb", "K", "K", "K", "Sb", "Sb", "K", "K", "K", "K", "K", "K", "K", "K"], "cartesian_positions_angstrom": [[-3.133, 4.73, -16.246], [0.995, 7.309, -15.168], [-4.668, 11.481, -15.058], [0.255, 2.806, -15.166], [-4.262, 8.048, -14.749], [-5.851, 4.592, -13.756], [-2.146, 4.678, -12.986], [-4.39, 12.129, -12.377], [-6.614, 7.777, -12.156], [-2.102, 1.562, -12.007], [-2.097, 7.866, -11.99], [-4.393, 6.699, -11.332], [0.066, 6.533, -11.294], [-4.367, 10.786, -9.956], [-6.425, 9.115, -9.834], [-2.152, 2.994, -9.752], [-4.303, 4.616, -9.741], [-2.21, 9.294, -9.715], [0.035, 4.511, -9.686], [-4.334, 12.225, -7.664], [-6.509, 7.66, -7.61], [-2.16, 7.692, -7.597], [-0.005, 6.138, -7.564], [2.171, 7.647, -7.57], [-4.326, 6.161, -7.555], [-4.336, 4.599, -5.42], [-4.336, 10.731, -5.42], [0.0, 4.599, -5.42], [-2.168, 9.198, -5.42], [-6.504, 9.198, -5.42], [-2.168, 3.066, -5.42], [-2.168, 7.665, -3.252], [-6.504, 7.665, -3.252], [-2.168, 1.533, -3.252], [-4.336, 6.132, -3.252], [-4.336, 12.264, -3.252], [0.0, 6.132, -3.252], [-4.336, 4.599, -1.084], [-4.336, 10.731, -1.084], [0.0, 4.599, -1.084], [-2.168, 9.198, -1.084], [-6.504, 9.198, -1.084], [-2.168, 3.066, -1.084], [-2.168, 7.665, 1.084], [-6.504, 7.665, 1.084], [-2.168, 1.533, 1.084], [-4.336, 6.132, 1.084], [4.336, 6.132, 1.084], [0.0, 6.132, 1.084], [-4.336, 4.599, 3.252], [-4.336, 10.731, 3.252], [0.0, 4.599, 3.252], [-2.168, 9.198, 3.252], [-6.504, 9.198, 3.252], [-2.168, 3.066, 3.252], [-2.168, 7.665, 5.42], [-6.504, 7.665, 5.42], [-2.168, 1.533, 5.42], [-4.336, 6.132, 5.42], [4.336, 6.132, 5.42], [0.0, 6.132, 5.42], [0.006, 4.518, 7.531], [-4.307, 10.789, 7.644], [-2.197, 9.197, 7.574], [-6.439, 9.203, 7.599], [-2.218, 3.011, 7.651], [-4.374, 4.6, 7.605], [0.0, 6.536, 9.152], [-8.462, 6.094, 9.917], [-2.233, 7.724, 9.788], [-6.523, 7.949, 9.89], [-2.095, 1.483, 9.931], [-4.524, 6.185, 9.73], [-1.872, 4.601, 11.206], [2.114, 4.781, 11.994], [-3.15, 11.342, 12.156], [-4.963, 4.946, 12.062], [-0.175, 7.813, 12.585], [-4.081, 8.157, 12.569], [-0.096, 1.982, 12.915], [-4.01, 11.077, 14.691], [-0.837, 4.995, 14.814], [-2.366, 8.116, 16.209], [-4.509, 5.019, 15.354], [1.919, 2.93, 16.017], [-2.317, 0.874, 15.892], [-4.605, 6.683, 20.235], [0.253, -0.64, 19.225], [-0.938, 4.54, 18.343], [-4.503, 2.334, 19.968]]}, "structure_relaxed_in_r2scan": {"lattice_angstrom": [[4.336, 6.132, 0.0], [-8.672, 6.132, 0.0], [1.588, 0.917, 37.819]], "species": ["Sb", "K", "Sb", "K", "K", "K", "K", "Ga", "Sb", "Sb", "Sb", "Ga", "Ga", "Sb", "Ga", "Ga", "Sb", "Ga", "Sb", "Ga", "Sb", "Sb", "Ga", "Sb", "Ga", "Sb", "Sb", "Sb", "Ga", "Ga", "Ga", "Sb", "Sb", "Sb", "Ga", "Ga", "Ga", "Sb", "Sb", "Sb", "Ga", "Ga", "Ga", "Sb", "Sb", "Sb", "Ga", "Ga", "Ga", "Sb", "Sb", "Sb", "Ga", "Ga", "Ga", "Sb", "Sb", "Sb", "Ga", "Ga", "Ga", "Sb", "Sb", "Ga", "Ga", "Ga", "Sb", "Ga", "Ga", "Sb", "Sb", "Sb", "Ga", "K", "K", "Ga", "Sb", "K", "K", "K", "Sb", "Sb", "K", "K", "K", "K", "K", "K", "K", "K"], "cartesian_positions_angstrom": [[-3.119, 4.733, -16.21], [1.015, 7.339, -15.194], [-4.625, 11.533, -14.997], [0.252, 2.855, -15.25], [-4.256, 8.077, -14.749], [-5.8, 4.622, -13.735], [-2.104, 4.681, -12.966], [-4.394, 12.134, -12.35], [-6.646, 7.784, -12.175], [-2.11, 1.549, -11.999], [-2.11, 7.879, -11.976], [-4.418, 6.793, -11.222], [0.044, 6.584, -11.21], [-4.382, 10.772, -9.945], [-6.438, 9.094, -9.846], [-2.179, 2.989, -9.752], [-4.315, 4.618, -9.728], [-2.214, 9.296, -9.715], [0.021, 4.498, -9.669], [-4.34, 12.215, -7.667], [-6.517, 7.659, -7.61], [-2.165, 7.697, -7.6], [-0.009, 6.145, -7.566], [2.175, 7.651, -7.571], [-4.332, 6.16, -7.557], [-4.336, 4.599, -5.42], [-4.336, 10.731, -5.42], [0.0, 4.599, -5.42], [-2.168, 9.198, -5.42], [-6.504, 9.198, -5.42], [-2.168, 3.066, -5.42], [-2.168, 7.665, -3.252], [-6.504, 7.665, -3.252], [-2.168, 1.533, -3.252], [-4.336, 6.132, -3.252], [-4.336, 12.264, -3.252], [0.0, 6.132, -3.252], [-4.336, 4.599, -1.084], [-4.336, 10.731, -1.084], [0.0, 4.599, -1.084], [-2.168, 9.198, -1.084], [-6.504, 9.198, -1.084], [-2.168, 3.066, -1.084], [-2.168, 7.665, 1.084], [-6.504, 7.665, 1.084], [-2.168, 1.533, 1.084], [-4.336, 6.132, 1.084], [4.336, 6.132, 1.084], [0.0, 6.132, 1.084], [-4.336, 4.599, 3.252], [-4.336, 10.731, 3.252], [0.0, 4.599, 3.252], [-2.168, 9.198, 3.252], [-6.504, 9.198, 3.252], [-2.168, 3.066, 3.252], [-2.168, 7.665, 5.42], [-6.504, 7.665, 5.42], [-2.168, 1.533, 5.42], [-4.336, 6.132, 5.42], [4.336, 6.132, 5.42], [0.0, 6.132, 5.42], [0.007, 4.513, 7.524], [-4.307, 10.781, 7.623], [-2.193, 9.19, 7.565], [-6.442, 9.197, 7.589], [-2.219, 3.023, 7.633], [-4.377, 4.596, 7.59], [-0.009, 6.529, 9.162], [-8.483, 6.106, 9.876], [-2.243, 7.736, 9.784], [-6.522, 7.956, 9.878], [-2.093, 1.502, 9.902], [-4.509, 6.205, 9.694], [-1.896, 4.626, 11.277], [2.079, 4.811, 12.044], [-3.211, 11.326, 12.106], [-5.023, 5.004, 12.021], [-0.19, 7.864, 12.608], [-4.091, 8.168, 12.556], [-0.094, 1.955, 12.911], [-4.01, 11.021, 14.634], [-0.786, 5.008, 14.752], [-2.387, 8.131, 16.316], [-4.482, 4.992, 15.353], [1.931, 2.941, 16.063], [-2.307, 0.839, 15.973], [-4.604, 6.646, 20.294], [0.291, -0.562, 19.381], [-0.947, 4.516, 18.388], [-4.448, 2.273, 20.007]]}}], "notes_on_the_results": {"notes": ["in cell 1 the two interfaces together are rich in the semiconductor's anions, as the search could choose among a face's endings and add atoms; a real contact with fewer to draw on could have another barrier", "at electron barriers under 0.20 eV the Fermi level is inside r²SCAN's own conduction band, whose electrons may hold the barrier up", "in its cell the two crystals have mixed, so the interface isn't abrupt: the barrier there is that of the mixed layer found, and not of the contact's own crystal and face, and the interface energy includes the heat of that reaction, as far as this thin cell and short search let it go", "the search could add or remove atoms at the chemical potentials given, as if from a reservoir, and the interface energy includes what that gained; had the two crystals been their only source, with pure elements left over, the same cells would give −0.53 J/m², or less if those elements reacted in turn", "in cell 1 the thin contact has sheared, changed its structure or lost its order, as most atoms in its middle have left its crystal's sites, and the interface energy includes what that gained", "the calculated gap is 0.2 to 0.4 eV narrower than the measured one"]}, "run_times": ["structure search with the learned potential PET-MAD (90 atoms): 526 s on 16 vCPUs (AMD EPYC).", "r²SCAN relaxation in our DFT code (90 atoms): 147 s on 16 vCPUs (AMD EPYC).", "r²SCAN single point in our DFT code (90 atoms): 482 s on 16 vCPUs (AMD EPYC)."]}